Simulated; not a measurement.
{"formula": "WO3", "space_group": "P-42_1m", "property": "Raman spectrum", "method": {"name": "harmonic modes at Γ, from force constants, Born charges and Raman tensors by perturbation theory in r²SCAN, with Placzek's formula for a powder's areas at 532 nm and 300 K, off resonance", "program": "The DFT code, with our own scripts for the modes, their symmetries and their areas", "known_error": "In our tests on 40 insulators, half of 110 measured Raman lines were met within 1.4%, and nine in ten within 7%; none of those crystals had an imaginary mode at Γ."}, "notes": ["Strongest means of largest area. Widths aren't calculated, and a narrow line may stand taller.", "A mode whose frequency is imaginary or zero has no Raman strength.", "Only a few kinds of bond are examined in naming a mode's motion, so it may also stretch others.", "Polar modes are given at their transverse frequencies, with only the Raman area that is scattered within about 15 cm⁻¹ of those. Their longitudinal and oblique waves scatter at other frequencies, and are left out of the lines, the total and the shares.", "A negative frequency is an imaginary one.", "The values leave out spin–orbit coupling.", "The remaining notes are on the crystal's structure and ground state.", "The gap in r²SCAN is typically 20 to 30% too narrow, by our tests."], "caution": "Some of these results are doubtful; see the notes after them.", "values": {"lines_allowed_by_symmetry": 29, "strongest_line_cm-1": null, "strongest_line_percent_of_area": null, "strongest_line_efficiency_1e-9_per_cm_per_sr": null, "total_efficiency_1e-9_per_cm_per_sr": null, "lines": [{"frequency_cm-1": -55, "symmetry": "B1", "area_percent_of_strongest": null, "kinetic_energy_and_motion": "O 99%"}, {"frequency_cm-1": 65, "symmetry": "B1", "area_percent_of_strongest": null, "kinetic_energy_and_motion": "W 88%"}, {"frequency_cm-1": 73, "symmetry": "A1", "area_percent_of_strongest": null, "kinetic_energy_and_motion": "W 90%"}, {"frequency_cm-1": 81, "symmetry": "E", "area_percent_of_strongest": null, "kinetic_energy_and_motion": "W 83%, O 17%"}, {"frequency_cm-1": 130, "symmetry": "A1", "area_percent_of_strongest": null, "kinetic_energy_and_motion": "W 94%"}, {"frequency_cm-1": 232, "symmetry": "B2", "area_percent_of_strongest": null, "kinetic_energy_and_motion": "W 66%, O 34%"}, {"frequency_cm-1": 236, "symmetry": "E", "area_percent_of_strongest": null, "kinetic_energy_and_motion": "W 55%, O 45%"}, {"frequency_cm-1": 240, "symmetry": "E", "area_percent_of_strongest": null, "kinetic_energy_and_motion": "O 78%, W 22%"}, {"frequency_cm-1": 249, "symmetry": "B1", "area_percent_of_strongest": null, "kinetic_energy_and_motion": "O 93%"}, {"frequency_cm-1": 257, "symmetry": "A1", "area_percent_of_strongest": null, "kinetic_energy_and_motion": "O 93%"}, {"frequency_cm-1": 259, "symmetry": "E", "area_percent_of_strongest": null, "kinetic_energy_and_motion": "O 98%"}, {"frequency_cm-1": 290, "symmetry": "B2", "area_percent_of_strongest": null, "kinetic_energy_and_motion": "O 98%"}, {"frequency_cm-1": 300, "symmetry": "E", "area_percent_of_strongest": null, "kinetic_energy_and_motion": "O 86%"}, {"frequency_cm-1": 324, "symmetry": "E", "area_percent_of_strongest": null, "kinetic_energy_and_motion": "O 98%"}, {"frequency_cm-1": 326, "symmetry": "B1", "area_percent_of_strongest": null, "kinetic_energy_and_motion": "O 98%"}, {"frequency_cm-1": 329, "symmetry": "A1", "area_percent_of_strongest": null, "kinetic_energy_and_motion": "O 98%"}, {"frequency_cm-1": 329, "symmetry": "B2", "area_percent_of_strongest": null, "kinetic_energy_and_motion": "O 84%, W 16%"}, {"frequency_cm-1": 332, "symmetry": "E", "area_percent_of_strongest": null, "kinetic_energy_and_motion": "O 98%"}, {"frequency_cm-1": 367, "symmetry": "E", "area_percent_of_strongest": null, "kinetic_energy_and_motion": "O 66%, W 34%"}, {"frequency_cm-1": 417, "symmetry": "B2", "area_percent_of_strongest": null, "kinetic_energy_and_motion": "O 69%, W 31%"}, {"frequency_cm-1": 457, "symmetry": "A1", "area_percent_of_strongest": null, "kinetic_energy_and_motion": "O 100%"}, {"frequency_cm-1": 627, "symmetry": "B1", "area_percent_of_strongest": null, "kinetic_energy_and_motion": "O 98%; stretches W–O"}, {"frequency_cm-1": 658, "symmetry": "A1", "area_percent_of_strongest": null, "kinetic_energy_and_motion": "O 98%; stretches W–O"}, {"frequency_cm-1": 661, "symmetry": "E", "area_percent_of_strongest": null, "kinetic_energy_and_motion": "O 98%; stretches W–O"}, {"frequency_cm-1": 783, "symmetry": "B2", "area_percent_of_strongest": null, "kinetic_energy_and_motion": "O 96%; stretches W–O"}, {"frequency_cm-1": 784, "symmetry": "E", "area_percent_of_strongest": null, "kinetic_energy_and_motion": "O 96%; stretches W–O"}, {"frequency_cm-1": 791, "symmetry": "A1", "area_percent_of_strongest": null, "kinetic_energy_and_motion": "O 96%; stretches W–O"}, {"frequency_cm-1": 1015, "symmetry": "E", "area_percent_of_strongest": null, "kinetic_energy_and_motion": "O 99%; stretches W–O"}, {"frequency_cm-1": 1058, "symmetry": "B2", "area_percent_of_strongest": null, "kinetic_energy_and_motion": "O 99%; stretches W–O"}], "optical_modes_by_where_symmetry_allows_them": {"Raman": "7A1 + 5B1", "Raman and infrared": "6B2 + 11E", "neither Raman nor infrared": "5A2"}, "mean_electronic_permittivity": 5.16}, "measured": ["Measured on WO3 (P21/c): electronic permittivity 5 (300 K)."], "structure": {"cell": {"a": 7.563, "c": 3.901}, "sites": [["W", "4e", 0.2309, 0.7309, 0.0599], ["O", "4e", 0.2437, 0.7437, 0.5093], ["O", "8f", 0.0057, 0.2509, 0.005]], "relaxed_in": "r²SCAN", "starting_structure": "a calculated one from the Materials Project"}, "ground_state": {"method": "r²SCAN", "program": "dft", "energy_above_hull_meV_per_atom": 0, "magnetic_order": "none"}, "notes_on_the_results": {"notes": ["By the unsettled areas, the line of largest area above 50 cm⁻¹, at 791 cm⁻¹ and of symmetry A1, has an efficiency of 4966 × 10⁻⁹ per cm and steradian, and 24% of the area of all the transverse lines above 50 cm⁻¹. Together, they have 20492 × 10⁻⁹ per cm and steradian.", "The line at 658 cm⁻¹ is 78% as strong as the strongest, so the calculation's error could make them change places.", "No strongest line or area counts as a value, since the structure is unstable as calculated.", "In the vibration at 791 cm⁻¹, with the largest move of an atom taken as 0.1 Å, the first-order changes of length include −0.03 to +0.11 Å for W–O (1.76 to 2.01 Å long, and changing most at 1.76).", "With a least direct gap of only 1.64 eV in r²SCAN, the Raman strengths are rough, and in our test a gap of 1.2 eV gave ZnO the wrong strongest line. They grow fast as a gap narrows, so any error in the gap shows in them, and a laser of 2.33 eV that is near the real gap, or above it, gives other strengths, by resonance.", "An imaginary frequency means that in r²SCAN the crystal would distort along that vibration. Moving the atoms along the vibration at 55i cm⁻¹ would lower the space group to P2_12_12.", "Its harmonic spectrum, by frozen waves, has a mode of 59i cm⁻¹ at Z, so the crystal may distort at 0 K, and all of this is for the undistorted structure."]}, "run_times": {"this_property": ["r²SCAN DFPT Γ-point phonons, permittivity and Born charges with their ground state (16 atoms, 72 k-points, further k-points of its own for the field's response): 56 s on 16 vCPUs (AMD EPYC).", "r²SCAN DFPT Raman tensors and χ⁽²⁾ with their ground state (16 atoms, 54 k-points, 250-point k-mesh for the density and further k-points of its own for the field's response): 3.0 min on 16 vCPUs (AMD EPYC).", "Together these used 63 vCPU-minutes."]}}